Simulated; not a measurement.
{"formula": "Mg2GaVN4", "space_group": "Pmn2_1", "property": "refractive index and optical absorption", "method": {"name": "r²SCAN by independent particles, moved to HSE06's gap, without excitons, local fields, phonons or spin–orbit coupling", "program": "dft", "known_error": "In our tests on 54 crystals with direct gaps over 1.2 eV, it missed the refractive index measured below the gap by 3% on average, while Abbe numbers were about a quarter too high, and absorption near the edge was often only half the measured."}, "notes": ["The onsets share the error of HSE06's gap. In our tests on 150 semiconductors to which it gave 1 to 4 eV, HSE06 missed the measured gap by 0.3 eV on average, and was up to about 1 eV too narrow in ionic ones.", "Coordinates of k are in the reciprocal axes of the conventional cell.", "The remaining notes are on the crystal's structure and ground state.", "The gap in r²SCAN is typically 20 to 30% too narrow, by our tests."], "values": {"refractive_index_at_long_wavelengths": 2.35, "electronic_permittivity": 5.52, "refractive_index_at_589_nm": 2.46, "refractive_index_at_589_nm_by_polarisation": {"along a": 2.5, "along b": 2.38, "along c": 2.49}, "birefringence_at_long_wavelengths": 0.094, "birefringence_at_589_nm": 0.115, "abbe_number": 17, "onset_of_direct_absorption_at_1_per_μm_eV": 3.82, "onset_above_band_gap_eV": 0.19, "onset_of_direct_absorption_at_10_per_μm_eV": 4.11, "direct_absorption_at_589_nm_per_μm": 0, "efficiency_of_an_ideal_solar_cell_0.5_μm_thick_by_direct_absorption_percent": 0.3}, "structure": {"cell": {"a": 6.43, "b": 5.715, "c": 5.151}, "sites": [["Mg", "4b", 0.2495, 0.1711, 0], ["Ga", "2a", 0, 0.3408, 0.4946], ["V", "2a", 0, 0.6642, 0.9921], ["N", "2a", 0, 0.3711, 0.1166], ["N", "2a", 0, 0.6503, 0.6464], ["N", "4b", 0.2395, 0.8167, 0.0913]], "relaxed_in": "r²SCAN", "starting_structure": "a calculated one from the Alexandria database"}, "ground_state": {"method": "r²SCAN", "program": "dft", "energy_above_hull_meV_per_atom": 31, "magnetic_order": "none"}, "notes_on_the_results": {"notes": ["Every transition is moved up by 1.00 eV, which makes the least direct gap 3.74 eV, as in HSE06. The band gap in HSE06 is 3.62 eV, and without phonons nothing is absorbed between the two.", "The transition across r²SCAN's least direct gap, at a point near k = (0, 0.04, 0.44), is weak: its Kane energy 2|p|²/m is 0.12 eV, as a mean over polarisations (0.36 along a, 0.00 along b and 0.00 along c). That is summed over the 2 transitions within about 0.03 eV of the lowest. The first transition at that point whose mean Kane energy is 1 eV or more lies 0.63 eV higher.", "Some polarisation reaches 1 per μm at 3.76 eV, and at 3.98 eV all of them do, a spread of 0.22 eV. By axis, it is first reached at 3.76 eV along a, 3.97 eV along b and 3.98 eV along c.", "Up to 11 eV, the mean ε₂, smoothed, has peaks of 7.0 at 4.7 eV and 9.8 at 6.7 eV."]}, "run_times": {"this_property": ["HSE06 single point with band energies (16 atoms, 54 k-points, bands at 9 k-points): 29 s on 16 vCPUs (AMD EPYC).", "r²SCAN single point with independent-particle optics, 2 runs (16 atoms, 96 k-points): 23 s (1 k-point for the optics, 35 empty bands) and 7.7 min (54 empty bands) on 4 vCPUs (AMD EPYC).", "Together these used 40 vCPU-minutes."]}}